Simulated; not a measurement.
{"formula": "Ba4In2N", "space_group": "I4_1/amd", "property": "relaxed structure and formation energy", "method": {"name": "r²SCAN", "program": "dft", "known_error": "On alloys and other crystals with few anions or none in our tests, it missed measured formation enthalpies by 0.05 eV per atom and volumes by 1.5% on average. Its competing phases and elements may have used any of our builds. Put on one zero, their energies agreed within 0.13 meV per atom in nine of ten, but about one magnetic run in fifty ended in another state."}, "notes": ["A learned potential took the relaxation's first steps, and DFT finished it. No distortion of lower symmetry was looked for, except any that an order of spins or orbitals brings, so the crystal may be unstable against one.", "The hull is built from a list of measured and predicted phases of these elements, in the same method. Most of those were relaxed by a learned potential and then loosely by DFT, which in a few left the potential's cell as it was.", "The states at the Fermi level are averaged over about 0.1 eV.", "A label such as Ba1 counts that element's sites, in the structure's order.", "The formation energy is relative to bcc Ba, tetragonal In and N₂ molecules.", "Our list of phases has no other structure of this formula, so none was compared."], "caution": "Some of these results are doubtful; see the notes after them.", "values": {"formation_energy_eV_per_atom": -0.576, "energy_above_hull_meV_per_atom": 21, "cohesive_energy_eV_per_atom": 3.11, "band_gap_eV": 0.0, "states_at_fermi_level_per_eV_per_atom": 0.55, "unenhanced_sommerfeld_coefficient_mJ_per_K2_per_mol_of_atoms": 1.31, "density_g_per_cm3": 5.43, "volume_Å3_per_atom": 34.64, "magnetic_order": "ferromagnetic", "kind_of_order_is_decided_in_this_method": false, "net_moment_μB_per_formula_unit": 0.78, "dimensions_of_bonding": 3, "is_polar": false, "nearest_neighbours_Å": {"Ba–N": 2.61, "In–In": 3.5}, "neighbours": {"Ba1": "2 N at 2.79 Å (169° apart), 8 Ba (2 at 3.64, 4 at 3.96 and 2 at 3.99 Å) and 4 In (2 at 3.81 and 2 at 4.18 Å)", "Ba2": "1 N at 2.61 Å, 4 Ba (2 at 3.64 and 2 at 3.83 Å) and 6 In (2 at 3.66 and 4 at 3.94 Å)", "In": "2 In at 3.50 Å and 10 Ba at 3.66 to 4.18 Å", "N": "6 Ba (2 at 2.61 and 4 at 2.79 Å) [NBa₆ octahedron, angles 85 to 95°]"}, "lowest_mixture_of_other_formulas": [{"formula": "Ba3InN", "space_group": "C2/m", "share_of_atoms": 0.561, "formation_energy_eV_per_atom": -0.602, "structure_is_from": "our own calculations"}, {"formula": "Ba6In5N", "space_group": "R-3c", "share_of_atoms": 0.369, "formation_energy_eV_per_atom": -0.629, "structure_is_from": "the Materials Project"}, {"formula": "Ba28In11", "space_group": "Imm2", "share_of_atoms": 0.07, "formation_energy_eV_per_atom": -0.395, "structure_is_by_analogy": true}], "energy_above_that_mixture_meV_per_atom": 21}, "structure": {"origin_choice": 2, "cell": {"a": 5.555, "c": 31.435}, "sites": [["Ba", "8e", 0, 0.25, 0.1332], ["Ba", "8e", 0, 0.25, 0.7919], ["In", "8e", 0, 0.25, 0.2838], ["N", "4a", 0, 0.75, 0.125]], "relaxed_in": "r²SCAN", "before_relaxation": {"source": "a calculated one, made by putting other elements into a structure from the Materials Project or the Crystallography Open Database and relaxing it with the learned potential PET-OMat", "space_group": "I4_1/amd", "origin_choice": 2, "cell": {"a": 5.625, "c": 31.682}, "sites": [["Ba", "8e", 0, 0.25, 0.1311], ["Ba", "8e", 0, 0.25, 0.7914], ["In", "8e", 0, 0.25, 0.2844], ["N", "4a", 0, 0.75, 0.125]]}}, "notes_on_the_results": {"notes": ["The relaxed crystal is itself among the listed phases, one built by analogy with a form of Sr₄In₂N.", "The magnetic order is undecided, since a rougher run with opposed spins, which are slight within the atomic spheres, ended near or below parallel spins and wasn't followed up. DFT often gives a metal weak moments that the real one lacks, so this one's may not be real."]}, "run_times": {"relaxation_and_ground_state": ["The learned potential PET-MAD, first guess at the structure, which DFT may not use (14 atoms): 17 s on 4 vCPUs (AMD EPYC).", "r²SCAN single point, 6 runs (14 atoms): from 17 s (100 k-points, light settings) to 53 s (100 k-points, spin-polarised, light settings) on 4 vCPUs (AMD EPYC), summing to 3.2 min.", "r²SCAN single point, 7 runs: from 10 s (14 atoms, 243 k-points) to 38 s (28 atoms, 100 k-points, spin-polarised, light settings) on 16 vCPUs (AMD EPYC), summing to 2.2 min.", "r²SCAN relaxation (14 atoms, 100 k-points, spin-polarised, 5 steps): 24 s on 16 vCPUs (AMD EPYC).", "r²SCAN single point with band energies (14 atoms, 243 k-points, bands at 65 k-points, spin-polarised): 36 s on 16 vCPUs (AMD EPYC).", "Together these used 65 vCPU-minutes."]}}